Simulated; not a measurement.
{"formula": "Ca3SiO5", "space_group": "R3m", "property": "surface energy and band edges", "of": {"face": "(0 0 0 1)", "terminations": ["half a plane of O, with 3 O at 1.54 Å beneath it as cut", "half a plane of O, with 3 O at 0.21 Å beneath it as cut"]}, "method": {"name": "r²SCAN on a slab", "program": "dft"}, "notes": ["The cut leaves half of one plane on each side, and a face that ends in a whole plane can have very different values.", "The cut breaks 28.1 Ca–O (2.31 to 2.67 Å) bonds per nm², for the two new faces together.", "The slab's two sides differ, so its energy and stress are their means, and any pair of numbers is in the order of the terminations.", "The slab is bare and stoichiometric. A learned potential (PET-OMat) chose its cut.", "The remaining notes are on the crystal's structure and ground state.", "The gap in r²SCAN is typically 20 to 30% too narrow, by our tests."], "caution": "Some of these results are doubtful; see the notes after them.", "values": {"mean_surface_energy_J_per_m2": null, "ionisation_energy_eV": null, "electron_affinity_eV": null}, "structure": {"cell": {"a": 7.028, "c": 25.458}, "sites": [["Ca", "9b", 0.158, 0.842, 0], ["Ca", "9b", 0.1745, 0.8255, 0.5463], ["Ca", "9b", 0.1749, 0.8251, 0.7792], ["Si", "3a", 0, 0, 0.2274], ["Si", "3a", 0, 0, 0.4492], ["Si", "3a", 0, 0, 0.6608], ["O", "3a", 0, 0, 0.0657], ["O", "3a", 0, 0, 0.291], ["O", "3a", 0, 0, 0.3862], ["O", "3a", 0, 0, 0.5955], ["O", "3a", 0, 0, 0.8141], ["O", "3a", 0, 0, 0.9413], ["O", "9b", 0.1256, 0.8744, 0.6833], ["O", "9b", 0.2061, 0.7939, 0.8748], ["O", "9b", 0.2084, 0.7916, 0.1393]], "relaxed_in": "r²SCAN", "starting_structure": "a calculated one from the Materials Project", "slab": {"atoms": 162, "thickness_A": 25.5, "surface_cell": {"a": 7.03, "b": 12.17, "gamma": 90.0}}}, "ground_state": {"method": "r²SCAN", "program": "dft", "energy_above_hull_meV_per_atom": 60, "magnetic_order": "none"}, "notes_on_the_results": {"notes": ["As cut, the slab has an electric field inside, from a polar cut or from charge that passes between its sides, and it wasn't relaxed. Another termination of this face needn't have one. Such a field tilts a slab's levels, and makes its energy depend on its thickness. So its figures are unreliable, and none is given as a value.", "The remaining notes are on the crystal's structure and ground state.", "Another structure of this formula, one from the Materials Project in space group P-1, lies 44 meV per atom below the crystal."], "on_the_method": {"known_error": "None applies, since it gives no value."}}, "run_times": {"this_property": ["The learned potential PET-OMat, first guess at the structure, which DFT may not use (27 atoms): 12 s on 4 vCPUs (AMD EPYC).", "The learned potential PET-OMat, screening and relaxations of candidate slabs, 4 runs (at most 128 atoms): from 2.1 min (1 face) to 13 min (12 faces) on 16 vCPUs, summing to 28 min.", "r²SCAN single point, 18 runs: from 16 s (54 atoms, 18 k-points) to 30 min (135 atoms, 40 k-points, cell with vacuum) on 16 vCPUs (AMD EPYC), summing to 1.7 h.", "r²SCAN single point, 3 runs (162 atoms, cell with vacuum): from 18 min (40 k-points) to 26 min (24 k-points) on 32 vCPUs (AMD EPYC), summing to 63 min.", "r²SCAN single point, 3 runs: from 31 s (27 atoms, 36 k-points) to 69 s (54 atoms, 4 k-points, cell with vacuum) on 4 vCPUs (AMD EPYC), summing to 2.4 min.", "r²SCAN relaxation in a fixed cell, 3 runs (cell with vacuum): from 2.8 min (54 atoms, 6 k-points, 9 steps) to 12 min (108 atoms, 4 k-points, 11 steps) on 16 vCPUs (AMD EPYC), summing to 26 min.", "r²SCAN single point with band energies (81 atoms, 9 k-points, bands at 14 k-points, cell with vacuum): 3.5 min on 16 vCPUs (AMD EPYC).", "r²SCAN single point with band energies, 2 runs (27 atoms, bands at 1 k-point): 13 s (16 k-points) and 15 s (25 k-points) on 4 vCPUs (AMD EPYC).", "HSE06 single point, 2 runs: 37 s (27 atoms, 16 k-points) and 16 min (54 atoms, 4 k-points, cell with vacuum) on 16 vCPUs.", "Together these used 80 vCPU-hours.", "These runs were for 5 cuts of its faces together."]}}